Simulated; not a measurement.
{"material": "amorphous Si₄₃N₃₁H₂₆ at 2.597 g/cm³", "family": "covalent amorphous films", "design": {"base": "Si", "second": "N", "second_percent": 31, "third": "H", "third_percent": 26, "fourth": null, "fourth_percent": 0, "packing": 102}, "nominal_atomic_percent": {"H": 26.0, "N": 31.0, "Si": 43.0}, "method": "One cell of this glass, which learned potentials quenched from the melt and DFT then relaxed. One cell's values scatter about the glass's. Springs hindered gas molecules from forming while it was hot, and where there is Si they also hinder any O from bonding to C or H. The density is an input. So fast a quench leaves far more dangling bonds than a real film has, and the composition may really crystallise or unmix. VASP then calculated the cells in r²SCAN+rVV10 at one k-point, without spin. A cell counts as relaxed if no force is over 0.15 eV/Å. A learned potential proposes how the ions follow a strain or a field, and directions in which it slides are pinned. That can leave one cell's modulus a fifth too high. The moduli are Voigt's averages, an upper bound. Neighbours are counted within 0.4 Å of the sum of their covalent radii but not across four-membered rings, and their means are over the atoms other than hydrogen. The mean bond length averages each kind of bond's median, and leaves out bonds to hydrogen. The formation energy is from the elements' crystals and molecules, whose runs had their own cutoff and k-meshes, with no correction. The electrons' responses are plain r²SCAN's. The spectrum is of independent electrons on a finer mesh, with the empty bands raised by HSE06's shift. The index is at 633 nm, from ε∞ in a finite field, with that spectrum's dispersion. A defect's absorption can pull a cell's index below √ε∞.", "check_against_measurements": {"summary": "Against measurements on deposited films, at their measured densities, this method's mean error, and its root-mean-square error in a change, were: Young's modulus 15% high and 31% (9 cases, and 4 with no value); index 31% high and 76% (10 cases, and 7 with no value); dielectric constant κ 4% low and 23% (13 cases, and 1 with no value). Over amorphous materials of all sorts, they were 1% high and 2% for 50 bond lengths, and 1% high and 13% for 53 coordination numbers. The index did no better than predicting no change. No formation energy or thermal conductivity was compared.", "properties": {"Young's modulus": {"bar": "missed, with an error in a change of 31%, against a bar of 22% and 143% for predicting no change", "least_change_taken_as_resolved": "37%"}, "dielectric constant κ": {"bar": "missed, with an error in a change of 23%, against a bar of 15% and 40% for predicting no change", "least_change_taken_as_resolved": "27%"}, "mean bond length": {"bar": "missed, with an error in a change of 2.7% among films, against a bar of 2% and 22% for predicting no change", "least_change_taken_as_resolved": "4%"}, "mean coordination number": {"bar": "missed, with an error in a change of 13% (15% among films), against a bar of 10% and 69% for predicting no change", "least_change_taken_as_resolved": "17%"}}, "failed": {"refractive index": "an error in a change of 76%, against a bar of 3.5% and 18% for predicting no change"}}, "atoms_in_the_cell": {"H": 32, "N": 38, "Si": 52}, "density_g_per_cm3": 2.597, "youngs_modulus_gpa": 147.73, "mean_coordination": 3.544, "mean_bond_length_angstrom": 1.863, "formation_energy_ev_per_atom": -0.476, "pressure_gpa": 5.154, "static_dielectric_constant": 10.636, "refractive_index": 2.775, "bulk_modulus_gpa": 112.755, "shear_modulus_gpa": 57.633, "electronic_dielectric_constant": 6.442, "hse06_gap_between_levels_at_gamma_ev": 1.216, "failures": [], "structure_from_the_learned_potential": {"cubic_cell_side_angstrom": 10.899, "positions_angstrom": {"H": [[2.465, 10.537, 8.049], [8.295, 5.925, 3.636], [0.803, 2.882, 6.312], [7.43, 9.958, 5.797], [4.846, 8.052, 1.053], [0.573, 9.971, 5.451], [8.777, 6.682, 8.158], [5.92, 7.964, 4.955], [9.886, 7.244, 3.068], [1.039, 2.863, 1.304], [10.768, 6.267, 6.935], [2.315, 5.355, 6.915], [0.305, 4.42, 7.212], [9.484, 4.613, 5.059], [6.155, 0.874, 0.7], [5.129, 6.773, 10.492], [9.503, 9.533, 3.722], [10.108, 8.992, 9.366], [1.19, 0.002, 3.41], [0.512, 8.576, 2.241], [3.293, 8.047, 3.085], [1.92, 1.045, 1.934], [1.267, 7.926, 6.033], [0.53, 6.558, 4.654], [9.874, 0.861, 3.043], [7.948, 10.478, 9.758], [9.017, 5.4, 1.454], [4.034, 5.12, 8.907], [8.577, 9.401, 8.09], [8.798, 4.797, 7.253], [3.916, 2.96, 9.504], [1.758, 8.632, 4.006]], "N": [[4.867, 4.857, 6.503], [3.691, 8.919, 9.627], [3.988, 6.061, 1.897], [10.347, 6.608, 10.27], [4.999, 10.434, 5.442], [6.702, 6.646, 1.768], [7.32, 9.582, 1.194], [1.278, 5.224, 2.502], [6.655, 1.027, 7.079], [7.94, 5.11, 10.016], [6.886, 0.743, 3.215], [2.744, 9.85, 7.351], [3.913, 7.363, 7.092], [3.465, 9.921, 1.336], [5.642, 9.139, 3.156], [7.886, 7.91, 10.124], [7.632, 3.702, 2.697], [2.107, 7.219, 0.326], [2.696, 4.357, 0.306], [5.798, 2.804, 4.709], [1.475, 7.607, 8.526], [1.154, 9.719, 10.875], [3.903, 3.656, 2.819], [8.614, 1.096, 0.925], [6.416, 7.634, 5.78], [4.156, 0.868, 3.339], [3.147, 5.963, 4.563], [4.96, 0.725, 9.185], [5.794, 9.279, 7.848], [2.21, 1.216, 9.793], [6.204, 6.415, 8.302], [5.518, 4.342, 0.469], [4.078, 1.847, 0.812], [0.369, 2.706, 3.859], [3.062, 2.809, 5.249], [5.778, 5.413, 3.972], [6.075, 3.463, 8.654], [8.481, 2.238, 4.949]], "Si": [[4.211, 2.484, 4.02], [1.481, 4.294, 9.943], [1.425, 3.357, 5.068], [5.14, 9.878, 9.347], [8.52, 2.484, 10.798], [10.757, 9.308, 1.138], [3.811, 1.613, 10.068], [5.482, 1.917, 7.97], [9.155, 2.196, 8.548], [3.336, 0.677, 1.844], [7.126, 5.39, 2.927], [10.026, 1.6, 4.379], [8.215, 1.513, 6.557], [3.407, 2.006, 6.785], [4.198, 5.288, 3.385], [4.059, 3.538, 1.092], [1.485, 5.526, 4.223], [7.01, 8.328, 2.32], [8.889, 8.18, 3.626], [7.11, 9.41, 10.403], [8.142, 7.462, 5.666], [1.705, 10.024, 4.48], [6.06, 4.422, 5.355], [1.135, 6.619, 9.884], [7.68, 6.547, 9.13], [2.968, 8.365, 8.13], [6.255, 10.342, 6.577], [3.336, 10.705, 5.974], [7.203, 2.375, 3.808], [3.512, 5.905, 6.245], [10.073, 4.176, 8.1], [0.387, 7.627, 7.177], [10.262, 0.655, 1.226], [2.411, 5.791, 1.263], [8.318, 5.148, 5.79], [0.783, 0.343, 10.206], [0.011, 0.84, 8.113], [4.272, 8.706, 2.244], [9.387, 8.912, 6.959], [5.365, 6.053, 0.831], [7.216, 0.352, 1.553], [6.762, 3.812, 10.254], [5.481, 10.739, 3.82], [10.006, 0.077, 6.147], [9.577, 8.131, 10.452], [9.103, 3.92, 1.697], [5.603, 7.667, 7.261], [9.755, 4.977, 10.182], [0.406, 3.649, 2.366], [5.291, 4.927, 8.156], [2.646, 8.926, 0.106], [1.739, 2.342, 8.47]]}}, "structure_relaxed_by_dft": {"cubic_cell_side_angstrom": 10.899, "positions_angstrom": {"H": [[2.457, 10.54, 8.09], [8.244, 5.908, 3.723], [0.905, 2.983, 6.376], [7.414, 9.967, 5.749], [4.927, 8.07, 1.041], [0.518, 9.778, 5.355], [8.781, 6.7, 8.145], [5.926, 7.972, 4.938], [9.856, 7.19, 2.985], [1.465, 2.839, 1.493], [10.841, 6.183, 6.978], [2.305, 5.346, 6.904], [10.768, 4.227, 6.866], [9.493, 4.623, 5.046], [6.155, 0.929, 0.786], [5.157, 6.815, 10.488], [9.54, 9.51, 3.667], [10.104, 9.067, 9.397], [1.151, 0.07, 3.436], [0.527, 8.7, 2.243], [3.281, 8.019, 3.027], [1.892, 0.964, 1.901], [1.311, 7.858, 6.025], [0.516, 6.574, 4.622], [9.559, 0.859, 3.212], [7.912, 10.523, 9.762], [9.104, 5.347, 1.487], [4.025, 5.129, 8.904], [8.578, 9.33, 8.095], [8.513, 4.733, 7.256], [3.933, 2.954, 9.502], [2.088, 8.784, 3.972]], "N": [[4.87, 4.868, 6.501], [3.719, 8.908, 9.611], [3.988, 6.065, 1.884], [10.361, 6.655, 10.272], [4.941, 10.438, 5.451], [6.721, 6.631, 1.781], [7.298, 9.587, 1.216], [1.283, 5.171, 2.495], [6.622, 1.02, 7.078], [7.972, 5.132, 10.034], [6.896, 0.712, 3.281], [2.734, 9.877, 7.365], [3.918, 7.371, 7.072], [3.508, 9.907, 1.308], [5.64, 9.106, 3.188], [7.91, 7.948, 10.131], [7.698, 3.667, 2.731], [2.128, 7.219, 0.325], [2.697, 4.386, 0.273], [5.792, 2.792, 4.706], [1.498, 7.602, 8.518], [1.191, 9.718, 10.825], [3.914, 3.65, 2.794], [8.622, 1.091, 0.967], [6.422, 7.631, 5.763], [4.15, 0.853, 3.325], [3.132, 5.958, 4.546], [4.958, 0.714, 9.182], [5.805, 9.273, 7.833], [2.201, 1.201, 9.732], [6.222, 6.42, 8.3], [5.51, 4.363, 0.455], [4.053, 1.844, 0.802], [0.346, 2.678, 3.929], [3.08, 2.82, 5.233], [5.766, 5.386, 3.944], [6.099, 3.482, 8.652], [8.468, 2.27, 5.07]], "Si": [[4.219, 2.473, 3.991], [1.468, 4.308, 9.933], [1.433, 3.385, 5.067], [5.154, 9.869, 9.332], [8.45, 2.442, 10.846], [10.793, 9.464, 1.132], [3.793, 1.596, 10.062], [5.488, 1.934, 7.988], [9.073, 2.195, 8.631], [3.325, 0.655, 1.828], [7.136, 5.349, 2.92], [9.987, 1.579, 4.427], [8.219, 1.464, 6.634], [3.425, 2.074, 6.799], [4.183, 5.286, 3.366], [4.048, 3.539, 1.062], [1.46, 5.532, 4.179], [7.015, 8.315, 2.333], [8.92, 8.157, 3.606], [7.112, 9.434, 10.42], [8.154, 7.467, 5.658], [1.689, 10.103, 4.502], [6.037, 4.413, 5.332], [1.147, 6.649, 9.892], [7.697, 6.579, 9.144], [2.973, 8.38, 8.117], [6.232, 10.335, 6.553], [3.3, 10.78, 6.014], [7.235, 2.348, 3.862], [3.5, 5.913, 6.23], [9.873, 4.193, 8.013], [0.418, 7.569, 7.166], [10.39, 0.859, 1.243], [2.394, 5.791, 1.28], [8.305, 5.15, 5.738], [0.74, 0.344, 10.185], [10.86, 0.912, 8.107], [4.29, 8.682, 2.227], [9.422, 8.879, 6.972], [5.365, 6.075, 0.83], [7.238, 0.363, 1.604], [6.781, 3.835, 10.27], [5.467, 10.721, 3.837], [9.997, 0.06, 6.181], [9.609, 8.188, 10.491], [9.153, 3.847, 1.674], [5.608, 7.664, 7.248], [9.798, 5.005, 10.161], [0.443, 3.445, 2.328], [5.29, 4.94, 8.16], [2.663, 8.922, 0.083], [1.738, 2.349, 8.437]]}}, "run_times": ["melt and quenches on learned NEPs in LAMMPS, and an anneal on PET-MAD-S 1.6, 6 runs (122 to 123 atoms): 3,406 to 6,017 s each on 4 vCPUs (AMD EPYC, Intel Xeon).", "r²SCAN+rVV10 relaxation in VASP, 6 runs (122 to 123 atoms): 506 to 2,365 s each on 16 vCPUs (AMD EPYC, Intel Xeon).", "r²SCAN response to a field in VASP, 4 runs (122 to 123 atoms): 752 to 1,958 s each on 16 vCPUs (AMD EPYC, Intel Xeon).", "r²SCAN+rVV10 force constants in VASP, 4 runs (122 to 123 atoms): 385 to 659 s each on 16 vCPUs (AMD EPYC, Intel Xeon).", "r²SCAN+rVV10 elastic constants in VASP, 6 runs (122 to 123 atoms): 673 to 1,348 s each on 16 vCPUs (AMD EPYC, Intel Xeon).", "HSE06 levels in VASP, 4 runs (122 to 123 atoms): 113 to 219 s each on 16 vCPUs (AMD EPYC, Intel Xeon).", "r²SCAN optical spectrum in VASP, 4 runs (122 to 123 atoms): 390 to 584 s each on 16 vCPUs (AMD EPYC, Intel Xeon)."]}